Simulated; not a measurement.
{"material": "amorphous SiO₂/largely crystalline HfO₂ with an oxide layer of 75% V and 25% Lu", "family": "dipole layers between amorphous silica and largely crystalline hafnia", "design": {"dopant": "Lu", "codopant": "V", "share": 75}, "added_cations_1e14_per_cm2": {"Lu": 1.81, "V": 5.44}, "method": "Learned potentials made this structure. NEP89 quenched the two films, and PET-MAD relaxed them, and then, with every mass set to 25 u, melted the middle of the stack at 5000 K, held it at 3200 K for 4.5 ps, cooled it to 1400 K in 9 ps and then to 100 K, and relaxed it. r²SCAN at 500 eV (PAW, Γ point, dipole correction) then relaxed it for up to 12 steps, towards 0.12 eV/Å. Atoms tagged 0 stayed where the potentials put them, and those tagged 2 moved as one body. The undoped stacks' and crystalline oxides' values were calculated beforehand in the DFT code, with the same PAW files. A threshold shift is the vacuum step of a blank, which is the same stack with a layer of HfO₂, less this stack's.", "check_against_measurements": "This method missed its check: for six elements, differences between mean shifts were 0.32 V off, where 0.25 was allowed and predicting no change gives 0.44. That supports a large change's direction, and not its size. The other quantities are unchecked. No measured shift was compared for Lu. No measured shift was compared for V.", "limits": "There is no silicon channel, gate metal or fixed charge, and the layer was put at the interface by hand. The potentials have no explicit long-range electrostatics. PET-MAD's energies favour large dipoles more than r²SCAN's do, so it probably exaggerates differences between layers. The slab's free faces can set its gap. The melt's height is fixed by an assumed volume for each oxide, which the added thickness mostly repeats.", "note": "This is one small glass. Its step scatters from glass to glass by 0.6 to 1.2 V, depending on the layer, so only the mean of many is a prediction. A state's shares are as the DFT code divides it among the atoms, and another division would give other shares.", "zero_of_the_shifts": "The blank only adds HfO₂ to HfO₂, which should shift nothing, yet its vacuum step lies 0.26 ± 0.05 V from that of the stack with no layer, for an unknown cause. So the zero of these shifts is unsure by about that much, and those from the blank were mostly more negative than the measured ones. This layer's mean shift is negative from the blank and positive from the stack with no layer, so the calculation doesn't show which way it moves a threshold.", "threshold_shift_of_all_cells_V": {"mean": -0.112, "standard_error": 0.066, "cells": 127, "mean_from_the_stack_with_no_layer": 0.15}, "r2SCAN": {"vacuum_step_hafnia_less_silica_eV": -0.56, "slab_gap_eV": 1.968, "highest_filled_state_shares": {"O": 0.93, "Si": 0.0, "Hf": 0.06, "Lu": 0.0, "V": 0.01}, "lowest_empty_state_shares": {"O": 0.24, "Si": 0.0, "Hf": 0.02, "Lu": 0.01, "V": 0.74}, "threshold_shift_V": -1.364, "largest_force_left_eV_per_angstrom": 0.063, "dopants": {"Lu": {"effective_coordination_number": 4.99, "oxygen_bond_angstrom": 2.179, "share_of_its_oxygens_on_Si": 0.09, "share_of_its_oxygens_on_Hf": 0.64}, "V": {"effective_coordination_number": 3.96, "oxygen_bond_angstrom": 1.72, "share_of_its_oxygens_on_Si": 0.04, "share_of_its_oxygens_on_Hf": 0.7}}, "Si_O_Si_bridges": 47, "oxygens_on_one_Si": 2, "O_O_bonds": 0}, "structure_from_the_learned_potentials": {"cell_angstrom": [10.5, 10.5, 30.0], "elements": "O O O O O Si O Si O O O O Si O Si O Si O Si O O O O Si O Si Si Si O Si O O O Si O Si Si O Si Si O O Si O O Si O Si O O O O O O O Si Si O O O O Si O O O O O O Si O O Si O O O O Hf O Hf Hf Hf Hf O O O O O O O Hf O O O O O O Hf O Hf Hf O O O O O O Hf O O O O Hf O Hf O O O Hf O Hf O O O O Hf O O O O O Hf Hf Hf O O Hf Hf O O Hf O Hf Hf Hf O O O O O O O O Lu V O O O O V V V V O O O V Lu O O O", "tags": "11101000101010011001111111101001000111111101001000110011101000000100001011211122222121222121112122121111212211212121222222112212221211111211211211111111111111111111111111", "positions_angstrom": [[4.063, 1.934, 10.273], [2.314, 7.75, 10.0], [6.11, 5.465, 11.557], [7.817, 4.798, 8.11], [0.03, 3.958, 12.216], [1.522, 1.25, 6.359], [5.402, 3.393, 7.853], [4.64, 0.647, 6.49], [6.533, 10.2, 13.087], [2.52, 8.545, 5.539], [4.136, 4.76, 9.894], [1.077, 5.396, 6.84], [4.407, 0.505, 9.576], [9.558, 6.74, 8.071], [8.636, 4.002, 6.954], [9.566, 0.871, 9.41], [3.334, 7.557, 13.037], [3.071, 0.876, 6.245], [10.462, 2.067, 8.712], [4.401, 8.753, 12.825], [1.918, 8.203, 12.562], [7.751, 6.774, 10.007], [4.273, 0.98, 12.723], [9.989, 5.284, 11.462], [10.327, 1.245, 11.858], [1.188, 8.002, 11.149], [5.1, 10.131, 12.336], [1.106, 8.886, 6.256], [8.616, 5.7, 12.325], [4.436, 5.568, 5.858], [0.708, 10.421, 5.796], [0.688, 2.837, 9.947], [4.964, 9.688, 5.856], [10.241, 6.297, 6.652], [1.336, 2.779, 5.753], [7.807, 9.271, 12.714], [4.548, 5.054, 11.442], [8.433, 9.952, 11.378], [3.733, 2.236, 11.853], [9.8, 0.08, 10.831], [3.706, 6.262, 12.1], [9.499, 4.871, 10.0], [2.011, 4.146, 6.386], [0.33, 9.314, 10.745], [1.316, 8.785, 7.883], [4.153, 4.334, 8.338], [2.153, 2.385, 12.112], [5.995, 3.208, 6.329], [0.04, 7.7, 5.874], [4.352, 5.691, 7.479], [0.344, 6.622, 11.335], [8.903, 8.994, 13.84], [7.597, 3.036, 6.223], [9.241, 5.176, 5.984], [3.002, 10.209, 9.431], [0.68, 2.586, 11.544], [7.33, 6.479, 11.542], [9.753, 3.099, 7.695], [7.108, 7.841, 12.311], [5.626, 4.54, 5.464], [3.855, 8.33, 7.778], [4.02, 8.399, 6.148], [4.667, 7.1, 5.412], [5.421, 1.825, 5.724], [1.115, 1.322, 7.904], [5.285, 10.176, 10.688], [2.792, 3.655, 7.739], [5.012, 0.698, 8.074], [2.661, 8.774, 8.8], [3.067, 4.83, 5.344], [4.4, 3.654, 12.242], [8.626, 5.834, 9.04], [7.893, 6.821, 15.506], [0.647, 3.01, 18.372], [2.229, 2.084, 24.655], [1.91, 5.129, 16.764], [4.551, 7.34, 20.613], [2.779, 5.97, 20.84], [7.479, 8.481, 24.228], [2.227, 5.895, 23.132], [0.478, 8.482, 24.23], [0.479, 3.231, 24.23], [7.479, 7.008, 22.84], [5.649, 0.587, 20.916], [0.478, 9.733, 22.646], [9.254, 0.393, 21.077], [0.479, 1.76, 22.84], [5.729, 7.336, 24.654], [0.479, 4.483, 22.647], [4.096, 8.699, 17.734], [9.226, 9.775, 24.601], [5.014, 10.405, 18.374], [8.988, 8.544, 20.415], [3.528, 9.74, 15.929], [9.227, 2.084, 24.654], [9.064, 3.16, 20.807], [3.979, 8.481, 24.231], [7.477, 1.758, 22.84], [9.604, 8.336, 15.59], [5.728, 5.895, 23.132], [3.251, 4.589, 18.736], [1.976, 0.383, 20.958], [5.879, 3.328, 20.063], [5.642, 5.633, 21.057], [2.228, 7.334, 24.656], [7.623, 6.088, 18.97], [5.727, 0.646, 23.129], [9.228, 7.334, 24.655], [6.206, 8.346, 20.504], [6.537, 2.505, 16.634], [3.976, 4.481, 22.649], [0.33, 9.733, 20.469], [7.478, 9.732, 22.644], [2.205, 6.383, 18.682], [3.976, 9.731, 22.647], [4.319, 6.855, 18.722], [2.226, 9.776, 24.604], [2.227, 0.646, 23.131], [0.478, 7.009, 22.841], [9.228, 0.646, 23.129], [5.728, 2.085, 24.655], [5.727, 4.527, 24.606], [9.104, 7.449, 17.496], [9.224, 5.698, 21.036], [7.478, 3.23, 24.23], [3.978, 1.759, 22.841], [6.795, 4.179, 14.502], [3.978, 7.007, 22.844], [7.476, 4.482, 22.647], [2.225, 4.526, 24.607], [9.56, 6.937, 19.428], [9.228, 5.895, 23.131], [7.534, 4.447, 20.433], [6.179, 7.949, 17.3], [9.669, 4.287, 16.19], [3.762, 0.323, 20.009], [3.889, 4.037, 20.525], [9.228, 4.524, 24.603], [0.874, 7.899, 19.679], [2.66, 3.205, 17.379], [5.729, 9.776, 24.603], [0.323, 3.951, 20.587], [7.424, 9.858, 20.596], [3.978, 3.23, 24.231], [3.754, 2.154, 18.925], [7.657, 0.493, 18.823], [1.794, 4.769, 14.184], [2.145, 3.213, 20.928], [0.422, 5.397, 19.138], [8.33, 9.735, 16.477], [0.632, 9.58, 15.881], [0.105, 6.635, 14.948], [8.705, 5.193, 14.568], [2.089, 10.404, 16.495], [2.382, 10.267, 18.155], [6.339, 5.244, 16.911], [3.103, 7.041, 14.558], [2.059, 1.616, 16.245], [8.906, 0.27, 17.636], [9.639, 3.256, 17.513], [5.9, 3.874, 15.924], [7.293, 6.739, 17.264], [4.189, 3.618, 16.063], [10.22, 10.276, 18.534], [2.388, 7.694, 17.252], [1.774, 5.97, 15.202], [5.962, 1.823, 18.548], [8.329, 3.604, 18.486], [9.304, 1.715, 16.753], [3.496, 8.871, 19.833]]}, "structure_after_r2SCAN": {"cell_angstrom": [10.5, 10.5, 30.0], "elements": "O O O O O Si O Si O O O O Si O Si O Si O Si O O O O Si O Si Si Si O Si O O O Si O Si Si O Si Si O O Si O O Si O Si O O O O O O O Si Si O O O O Si O O O O O O Si O O Si O O O O Hf O Hf Hf Hf Hf O O O O O O O Hf O O O O O O Hf O Hf Hf O O O O O O Hf O O O O Hf O Hf O O O Hf O Hf O O O O Hf O O O O O Hf Hf Hf O O Hf Hf O O Hf O Hf Hf Hf O O O O O O O O Lu V O O O O V V V V O O O V Lu O O O", "tags": "11101000101010011001111111101001000111111101001000110011101000000100001011211122222121222121112122121111212211212121222222112212221211111211211211111111111111111111111111", "positions_angstrom": [[4.053, 1.969, 10.235], [2.3, 7.72, 9.965], [6.09, 5.62, 11.555], [7.817, 4.798, 8.11], [0.06, 3.941, 12.174], [1.522, 1.25, 6.359], [5.402, 3.393, 7.853], [4.64, 0.647, 6.49], [6.535, 10.279, 13.061], [2.52, 8.545, 5.539], [4.146, 4.798, 9.887], [1.077, 5.396, 6.84], [4.402, 0.528, 9.568], [9.558, 6.74, 8.071], [8.636, 4.002, 6.954], [9.555, 0.881, 9.382], [3.339, 7.646, 12.983], [3.071, 0.876, 6.245], [10.462, 2.067, 8.712], [4.455, 8.785, 12.737], [1.942, 8.309, 12.477], [7.781, 6.802, 10.018], [4.28, 1.024, 12.676], [9.999, 5.27, 11.48], [10.393, 1.212, 11.816], [1.173, 7.999, 11.109], [5.121, 10.189, 12.296], [1.106, 8.886, 6.256], [8.638, 5.713, 12.333], [4.436, 5.568, 5.858], [0.708, 10.421, 5.796], [0.707, 2.833, 9.926], [4.964, 9.688, 5.856], [10.241, 6.297, 6.652], [1.336, 2.779, 5.753], [7.856, 9.419, 12.723], [4.555, 5.124, 11.437], [8.402, 10.014, 11.315], [3.757, 2.29, 11.819], [9.802, 0.081, 10.791], [3.665, 6.294, 12.111], [9.501, 4.886, 10.006], [2.011, 4.146, 6.386], [0.279, 9.277, 10.674], [1.316, 8.785, 7.883], [4.153, 4.334, 8.338], [2.186, 2.444, 12.093], [5.995, 3.208, 6.329], [0.04, 7.7, 5.874], [4.352, 5.691, 7.479], [0.364, 6.614, 11.373], [8.985, 9.417, 13.837], [7.597, 3.036, 6.223], [9.241, 5.176, 5.984], [3.009, 10.201, 9.448], [0.707, 2.585, 11.525], [7.38, 6.544, 11.571], [9.753, 3.099, 7.695], [7.312, 7.883, 12.429], [5.626, 4.54, 5.464], [3.855, 8.33, 7.778], [4.02, 8.399, 6.148], [4.667, 7.1, 5.412], [5.421, 1.825, 5.724], [1.115, 1.322, 7.904], [5.318, 10.227, 10.655], [2.792, 3.655, 7.739], [5.012, 0.698, 8.074], [2.661, 8.774, 8.8], [3.067, 4.83, 5.344], [4.453, 3.699, 12.202], [8.626, 5.834, 9.04], [7.876, 7.662, 15.645], [0.567, 3.91, 18.462], [2.289, 3.026, 24.739], [1.811, 5.934, 16.839], [4.608, 8.301, 20.732], [2.833, 6.917, 20.934], [7.538, 9.424, 24.312], [2.287, 6.837, 23.217], [0.538, 9.425, 24.315], [0.538, 4.173, 24.314], [7.538, 7.95, 22.924], [5.728, 1.529, 20.984], [0.537, 10.675, 22.73], [9.318, 1.339, 21.14], [0.539, 2.702, 22.925], [5.789, 8.279, 24.738], [0.539, 5.425, 22.732], [4.198, 9.623, 17.837], [9.286, 10.718, 24.686], [5.063, 11.371, 18.444], [9.051, 9.48, 20.489], [3.591, 10.645, 16.023], [9.287, 3.026, 24.738], [9.137, 4.112, 20.892], [4.039, 9.423, 24.316], [7.537, 2.701, 22.924], [9.683, 9.143, 15.71], [5.787, 6.837, 23.216], [3.258, 5.524, 18.789], [2.04, 1.306, 21.032], [5.902, 4.26, 20.209], [5.698, 6.589, 21.141], [2.288, 8.277, 24.741], [7.734, 6.909, 19.04], [5.787, 1.588, 23.214], [9.288, 8.277, 24.74], [6.276, 9.276, 20.587], [6.443, 3.431, 16.673], [4.036, 5.423, 22.733], [0.385, 10.679, 20.544], [7.537, 10.674, 22.729], [2.257, 7.341, 18.79], [4.036, 10.673, 22.731], [4.376, 7.784, 18.854], [2.285, 10.718, 24.689], [2.287, 1.588, 23.215], [0.538, 7.952, 22.926], [9.288, 1.589, 23.213], [5.788, 3.028, 24.739], [5.787, 5.469, 24.691], [9.169, 8.323, 17.581], [9.274, 6.64, 21.133], [7.538, 4.173, 24.315], [4.038, 2.701, 22.926], [6.677, 5.193, 14.596], [4.037, 7.95, 22.928], [7.536, 5.424, 22.732], [2.285, 5.468, 24.692], [9.618, 7.858, 19.528], [9.288, 6.838, 23.216], [7.576, 5.362, 20.543], [6.266, 8.858, 17.451], [9.468, 5.218, 16.4], [3.831, 1.279, 20.087], [3.937, 5.011, 20.593], [9.287, 5.467, 24.688], [0.932, 8.838, 19.761], [2.654, 4.056, 17.514], [5.788, 10.719, 24.688], [0.387, 4.901, 20.695], [7.489, 10.786, 20.678], [4.038, 4.173, 24.316], [3.816, 3.098, 18.984], [7.7, 1.331, 18.832], [1.317, 5.197, 14.321], [2.213, 4.146, 20.988], [0.484, 6.329, 19.244], [8.392, 10.574, 16.451], [0.686, 10.413, 15.932], [0.078, 7.392, 15.031], [8.684, 6.049, 14.662], [2.13, 11.275, 16.579], [2.406, 11.202, 18.243], [6.261, 6.161, 17.053], [3.086, 7.278, 14.535], [2.066, 2.488, 16.325], [8.939, 1.109, 17.642], [9.535, 4.083, 17.636], [5.804, 4.825, 16.018], [7.318, 7.595, 17.37], [4.094, 4.579, 16.129], [10.252, 11.158, 18.558], [2.494, 8.624, 17.353], [1.607, 6.482, 15.216], [6.072, 2.778, 18.662], [8.176, 4.272, 18.611], [9.302, 2.583, 16.772], [3.585, 9.828, 19.902]]}, "run_times": ["melt and quench of 2 cells with the learned potential PET-MAD, 64 runs (170 atoms): 2,165 to 5,495 s each on 4 vCPUs (AMD EPYC, Intel Xeon).", "r²SCAN relaxation, 128 runs (170 atoms): 115 to 897 s each on 16 vCPUs (AMD EPYC, Intel Xeon).", "HSE06 single point, 4 runs (170 atoms): 672 to 1,406 s each on 16 vCPUs (AMD EPYC, Intel Xeon)."]}